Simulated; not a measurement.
{"formula": "TlScSnS3", "space_group": "Cmcm", "property": "effective masses", "method": {"name": "r²SCAN+rVV10 without spin–orbit coupling or phonons, as the bare bands' conductivity masses, averaged over each edge's carriers at 300 K", "program": "The DFT code and BoltzTraP2 26.3.1", "known_error": "Without spin–orbit coupling, masses in compounds of Tl, Pb, Bi, Po or At can be far off, and in our tests on two lead chalcogenides were about four times the measured ones or more."}, "notes": ["The layers lie in the ac plane.", "A carrier's mass is the harmonic mean over directions.", "The distance to the next band is the least at one k-point, among the states within 0.1 eV of the edge.", "Spin–orbit coupling on its heavy atoms can change the masses markedly.", "Coordinates of k are in the reciprocal axes of the conventional cell.", "The remaining notes are on the crystal's structure and ground state.", "Without spin–orbit coupling, a narrow gap in r²SCAN+rVV10 of a compound of Sb, Te, Hg or Tl can be too wide as well as too narrow.", "With spin–orbit coupling a gap in r²SCAN+rVV10 is usually too narrow, so it needn't be nearer the real one than the gap without."], "caution": "Some of these results are doubtful; see the notes after them.", "structure": {"cell": {"a": 3.727, "b": 16.279, "c": 10.535}, "sites": [["Tl", "4c", 0, 0.3054, 0.25], ["Sc", "4a", 0, 0, 0], ["Sn", "4c", 0, 0.6273, 0.25], ["S", "4c", 0, 0.0173, 0.25], ["S", "8f", 0, 0.3923, 0.0096]], "relaxed_in": "r²SCAN+rVV10", "starting_structure": "a calculated one from the Open Quantum Materials Database"}, "values": {"electron_mass_mₑ": 0.73, "electron_masses_by_direction_mₑ": {"along a": 0.33, "along b": 1.3, "along c": 3.1}, "electron_mass_within_layers_mₑ": 0.6, "electron_density_of_states_mass_mₑ": 2.6, "effective_density_of_conduction_states_at_300_K_per_cm3": 1.1e+20, "conduction_bottom_at": "zone-boundary point k = (0.5, 0.5, 0)", "distance_to_the_next_conduction_band_eV": 0.0, "hole_mass_mₑ": 0.91, "hole_masses_by_direction_mₑ": {"along c": 0.39, "along a": 2.4, "along b": 3.3}, "hole_mass_within_layers_mₑ": 0.66, "hole_density_of_states_mass_mₑ": 2.3, "effective_density_of_valence_states_at_300_K_per_cm3": 8.8e+19, "valence_top_at": "near k = (0.11, 1, 0)", "distance_to_the_next_valence_band_eV": 0.2}, "ground_state": {"method": "r²SCAN+rVV10", "program": "dft", "energy_above_hull_meV_per_atom": 123, "magnetic_order": "none"}, "notes_on_the_results": {"notes": ["HSE06 puts the valence top near k = (0.29, 0, 0), so the holes' masses may differ from these."]}, "run_times": {"this_property": ["r²SCAN+rVV10 single point with band energies, 6 runs (12 atoms, 80 k-points): from 5 s (bands at 48 k-points) to 21 s (bands at 320 k-points) on 16 vCPUs, summing to 78 s.", "r²SCAN+rVV10 single point with band energies (12 atoms, 80 k-points, bands at 1 k-point): 6 s on 4 vCPUs (AMD EPYC).", "BoltzTraP2, band interpolation and Boltzmann transport (12 atoms, 4 bands, 783 irreducible k-points): 17 s on 4 vCPUs (Intel Xeon).", "Together these used 22 vCPU-minutes."]}}